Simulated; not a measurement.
{"formula": "C16H22N2O5", "space_group": "P1", "property": "Bader charges", "method": {"name": "r²SCAN+rVV10, with Bader's analysis of the density", "program": "our DFT code", "known_error": "In our tests on over 100 crystals, our DFT code's and VASP's mean charges of an element differed by 0.01 e in the median, and by about 0.3 e at most, in perchlorates, where our DFT code's match a calculation with all the electrons."}, "notes": ["Sites are numbered by element in the order of the structure's list, and are given only where an element's atoms differ by 0.05 e or more.", "A Bader charge is not an oxidation state: in a salt it's usually smaller, and in an alloy it also counts how the atoms share the space.", "Our own script averages the atoms' charges, and gives any maximum of the density on a bond between two like atoms of a non-metal or metalloid to those atoms.", "The remaining notes are on the crystal's structure and ground state.", "In a crystal of molecules, the gap in r²SCAN+rVV10 was typically 35 to 45% narrower than by G₀W₀ in our tests."], "structure": {"cell": {"a": 5.023, "b": 5.454, "c": 13.994, "alpha": 83.19, "beta": 81.6, "gamma": 88.49}, "sites": [["C", "1a", 0, 0, 0], ["C", "1a", 0.0244, 0.2075, 0.585], ["C", "1a", 0.1021, 0.7877, 0.6678], ["C", "1a", 0.1159, 0.5329, 0.3961], ["C", "1a", 0.1689, 0.7305, 0.3236], ["C", "1a", 0.1942, 0.4654, 0.7947], ["C", "1a", 0.2145, 0.1618, 0.9373], ["C", "1a", 0.3246, 0.341, 0.9967], ["C", "1a", 0.3988, 0.7219, 0.2445], ["C", "1a", 0.4325, 0.0012, 0.8889], ["C", "1a", 0.7386, 0.4704, 0.171], ["C", "1a", 0.7186, 0.7468, 0.4637], ["C", "1a", 0.7732, 0.9432, 0.391], ["C", "1a", 0.8931, 0.5431, 0.4677], ["C", "1a", 0.914, 1.0105, 0.665], ["C", "1a", 1.0006, 0.9381, 0.3217], ["H", "1a", 0.0499, 0.0904, 0.2654], ["H", "1a", 0.1188, 0.7064, 0.5992], ["H", "1a", 0.0834, 0.9092, 0.063], ["H", "1a", 0.2463, 0.3729, 0.397], ["H", "1a", 0.168, 0.472, 0.0208], ["H", "1a", 0.3027, 0.8465, 0.6753], ["H", "1a", 0.3549, 0.9057, 0.8347], ["H", "1a", 0.3901, 0.2371, 0.0608], ["H", "1a", 0.4945, 0.4429, 0.9543], ["H", "1a", 0.4928, 0.8616, 0.9444], ["H", "1a", 0.6078, 0.1077, 0.8552], ["H", "1a", 0.5418, 0.7514, 0.5181], ["H", "1a", 0.6895, 0.5601, 0.102], ["H", "1a", 0.6378, 0.1012, 0.3891], ["H", "1a", 0.6392, 0.3157, 0.5686], ["H", "1a", 0.7105, 0.9599, 0.6565], ["H", "1a", 0.7626, 0.2724, 0.1695], ["H", "1a", 0.8156, 0.5652, 0.7669], ["H", "1a", 0.9203, 0.5519, 0.1873], ["H", "1a", 0.8241, 0.1078, 0.0256], ["H", "1a", 0.8992, 0.0899, 0.7339], ["H", "1a", 0.9363, 0.8593, 0.9589], ["O", "1a", 0.0656, 0.3016, 0.8647], ["O", "1a", 0.2687, 0.2377, 0.5617], ["O", "1a", 0.4392, 0.4855, 0.7741], ["O", "1a", 0.465, 0.8918, 0.1818], ["O", "1a", 0.521, 0.5, 0.2477], ["N", "1a", 0.8369, 0.3495, 0.5433], ["N", "1a", 1.0141, 0.6072, 0.7498]], "relaxed_in": "r²SCAN+rVV10", "starting_structure": "a measured one from the Crystallography Open Database"}, "values": {"mean_charges_e": {"C": 0.42, "H": 0.09, "O": -1.22, "N": -1.32}, "charges_of_unlike_sites_e": {"C1": -0.01, "C2": 1.51, "C3": 0.41, "C4": 0.0, "C5": -0.02, "C6": 2.15, "C7": 0.45, "C8": -0.03, "C9": 1.62, "C10": -0.01, "C11": 0.42, "C12": -0.03, "C13": -0.02, "C14": 0.38, "C15": -0.01, "C16": -0.03, "H1": 0.08, "H2": 0.03, "H3": 0.02, "H4": 0.11, "H5": 0.01, "H6": 0.05, "H7": 0.02, "H8": 0.05, "H9": 0.03, "H10": 0.01, "H11": 0.05, "H12": 0.07, "H13": 0.06, "H14": 0.07, "H15": 0.5, "H16": 0.03, "H17": 0.08, "H18": 0.5, "H19": 0.04, "H20": 0.03, "H21": 0.07, "H22": 0.01, "O1": -1.15, "O2": -1.26, "O3": -1.28, "O4": -1.23, "O5": -1.15}, "mean_basin_volumes_Å3": {"C": 8.5, "H": 5.9, "O": 16.4, "N": 13.6}}, "ground_state": {"method": "r²SCAN+rVV10", "program": "our DFT code", "energy_above_hull_meV_per_atom": 141, "magnetic_order": "none"}, "notes_on_the_results": {"notes": ["The remaining notes are on the crystal's structure and ground state.", "Its volume ends 11% smaller and its cell's c ends 6% shorter than in the measured structure from which it began. The calculation leaves out thermal and zero-point expansion."]}, "run_times": {"this_property": ["Our DFT code, r²SCAN+rVV10 single point with Bader charges (45 atoms, 120 k-points): 23 s on 16 vCPUs (AMD EPYC)."]}}